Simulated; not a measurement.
{"material": "amorphous Si₅₉Al₄₁ oxynitride with 54% N", "family": "silicate glasses and oxynitrides", "design": {"base": "Si", "second": "Al", "second_percent": 41, "third": null, "third_percent": 0, "fourth": null, "fourth_percent": 0, "nitrogen": 54}, "nominal_atomic_percent": {"Al": 16.99, "N": 31.62, "O": 26.94, "Si": 24.45}, "method": "The learned potential PET-MAD-S 1.6 cooled 6 melts of about 98 atoms (starting temperature 3800 to 4200 K) at 83 to 92 K/ps, with its pressure corrected to DFT's, to 45% of their starting temperature, and then to 300 K in a few ps. r²SCAN+rVV10 then relaxed each glass's atoms and volume at 0 K. Springs kept the hot anions from pairing. So fast a quench leaves more disorder than a real glass has, and the composition may really crystallise or unmix. VASP then calculated the cells in r²SCAN+rVV10 at one k-point, without spin. A cell counts as relaxed if no force is over 0.15 eV/Å. A learned potential proposes how the ions follow a strain or a field, and directions in which it slides are pinned. That can leave one cell's modulus a fifth too high. The moduli are Voigt's averages, an upper bound. Neighbours are counted within 1.32 times the cation's usual distance to its three nearest anions, and their means are over the cations. The mean bond length averages each kind of bond's median. The formation energy is from the elements' crystals and molecules, whose runs had their own cutoff and k-meshes, with no correction. The electrons' responses are plain r²SCAN's. The spectrum is of independent electrons on a finer mesh, with the empty bands raised by HSE06's shift. Tauc's line is fitted where α is 30,000 to 200,000 per cm, and no gap is given where it ends well below the cells' lowest transitions. The index is at 633 nm, from ε∞ in a finite field, with that spectrum's dispersion.", "check_against_measurements": {"summary": "Against measurements on dense films and bulk glasses of oxides and oxynitrides, this method's mean error, and its root-mean-square error in a change, were: density 1% low and 5% (45 cases); Young's modulus 18% low and 21% (29 cases); index 1% high and 3% (34 cases); dielectric constant κ 3% low and 37% (76 cases); Tauc gap 13% low and 23% (31 cases, and 1 with no value). Over amorphous materials of all sorts, they were 1% high and 2% for 50 bond lengths, and 1% high and 13% for 53 coordination numbers. No formation energy or thermal conductivity was compared.", "properties": {"density": {"bar": "met", "least_change_taken_as_resolved": "12%"}, "Young's modulus": {"bar": "missed, with an error in a change of 21% (23% among films), against a bar of 11% and 64% for predicting no change", "least_change_taken_as_resolved": "26%"}, "refractive index": {"bar": "missed, with an error in a change of 4.1% among films, against a bar of 3.5% and 19% for predicting no change", "least_change_taken_as_resolved": "7%"}, "dielectric constant κ": {"bar": "missed, with an error in a change of 37% (45% among films), against a bar of 15% and 90% for predicting no change", "least_change_taken_as_resolved": "45%"}, "Tauc gap": {"bar": "missed, with an error in a change of 23%, against a bar of 9% and 39% for predicting no change", "least_change_taken_as_resolved": "26%"}, "mean bond length": {"bar": "missed, with an error in a change of 2.7% among films, against a bar of 2% and 22% for predicting no change", "least_change_taken_as_resolved": "4%"}, "mean coordination number": {"bar": "missed, with an error in a change of 13% (15% among films), against a bar of 10% and 69% for predicting no change", "least_change_taken_as_resolved": "17%"}}}, "density_g_per_cm3": {"mean": 2.992, "standard_error": 0.026, "cells": 6}, "youngs_modulus_gpa": {"mean": 191.238, "standard_error": 4.063, "cells": 6}, "refractive_index": {"mean": 1.851, "standard_error": 0.009, "cells": 4}, "static_dielectric_constant": {"mean": 8.101, "standard_error": 0.246, "cells": 4}, "tauc_gap_ev": {"mean": 5.032, "standard_error": 0.104, "cells": 4}, "mean_coordination": {"mean": 4.098, "standard_error": 0.021, "cells": 6}, "mean_bond_length_angstrom": {"mean": 1.759, "standard_error": 0.003, "cells": 6}, "formation_energy_ev_per_atom": {"mean": -1.981, "standard_error": 0.011, "cells": 6}, "reuss_lower_bound_on_youngs_modulus_gpa": 183.676, "neighbours": {"Al": {"N": {"number": 2.35, "median_distance_angstrom": 1.879}, "O": {"number": 1.87, "median_distance_angstrom": 1.812}}, "N": {"Al": {"number": 1.263, "median_distance_angstrom": 1.879}, "Si": {"number": 1.973, "median_distance_angstrom": 1.721}}, "O": {"Al": {"number": 1.176, "median_distance_angstrom": 1.812}, "Si": {"number": 1.327, "median_distance_angstrom": 1.647}}, "Si": {"N": {"number": 2.549, "median_distance_angstrom": 1.721}, "O": {"number": 1.465, "median_distance_angstrom": 1.647}}}, "spectrum": {"note": "Near and below the gap it includes the defect states that so fast a quench leaves.", "photon_energy_ev": [4.0, 4.5, 5.0, 5.5, 6.0, 6.5, 7.0, 7.5, 8.0], "epsilon_2": [0.004, 0.009, 0.047, 0.147, 0.312, 0.594, 0.982, 1.524, 2.004]}, "notes_on_the_results": {"remarks": ["HSE06's highest filled and lowest empty levels at Γ, which may be a defect's, lie 4.57, 4.20, 3.98, 3.94 eV apart in the cells. It puts the six levels on each side of the gap 0.91 eV further apart, on average, than r²SCAN does.", "Tauc's line is fitted to the cells' mean r²SCAN spectrum of independent electrons, raised by that much, where α is 30,000 to 200,000 cm⁻¹. α first reaches 10,000 cm⁻¹ at 5.30 eV and 100,000 cm⁻¹ at 6.60 eV.", "The cells' own indices are 1.846, 1.832, 1.850, 1.874, and those cells' mean density is 2.986 g/cm³."]}, "run_times": ["melt and quench on the learned potential PET-MAD-S 1.6 (with VASP's single points, to correct its pressure), 6 runs (94 to 99 atoms): 6,907 to 8,104 s each on 4 vCPUs (AMD EPYC).", "r²SCAN+rVV10 relaxation in VASP, 6 runs (94 to 99 atoms): 170 to 372 s each on 16 vCPUs (AMD EPYC, Intel Xeon).", "r²SCAN response to a field in VASP, 4 runs (99 atoms): 734 to 982 s each on 16 vCPUs (AMD EPYC).", "r²SCAN+rVV10 force constants in VASP, 4 runs (99 atoms): 424 to 783 s each on 16 vCPUs (AMD EPYC).", "r²SCAN+rVV10 elastic constants in VASP, 6 runs (94 to 99 atoms): 501 to 1,068 s each on 16 vCPUs (AMD EPYC, Intel Xeon).", "HSE06 levels in VASP, 4 runs (99 atoms): 110 to 130 s each on 16 vCPUs (AMD EPYC).", "r²SCAN optical spectrum in VASP, 4 runs (99 atoms): 496 to 602 s each on 16 vCPUs (AMD EPYC)."]}